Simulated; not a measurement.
{"series": "Binding of I⁻, to give M(I) with 1 × iodide, at a net charge of 0", "what_changes": "the element M", "about": "These values are gathered from the members' own records, and the series may have further members that aren't given here. A pair of members is compared in the methods that have both. The methods disagree on it if two put it in opposite orders, each by more than any stated margin, and it's otherwise too close to tell if one is within that margin. Signs are counted likewise. A percentage is null where the mean size is within the margin. Agreement between methods doesn't show that they're right.", "quantities": [{"quantity": "log₁₀ K of binding, with 12 outer waters", "methods_and_checks": ["Single points in def2-TZVPD and SMD water, with any CCSD(T) in a local approximation (DLPNO) and near its basis limit, on B3LYP-D4's structures and vibrations of the lowest forms that a learned potential proposed, at 25 °C. Any CCSD(T) has ωB97M-V's outer waters. All methods share their arrangements, which scatter by about 6 kJ/mol a solute, so small differences between members may be chance. Against 553 binding constants that were measured, or follow from measured constants, ωB97M-V's values with 12 outer waters were 2.5 powers of ten off on average (50% of their mean size), with a mean error of +1.8. The other methods' average misses were: PBE0-D3(BJ) 3.3, r²SCAN-D4 2.9, CCSD(T) 2.5 (on 131). Between like-charged cases that differ only in the ion or the ligand, the 2741 changes were off by 67% of their measured mean size, and 92% of the 1754 of a power of ten or more had the right sign. Within one oxidation state, the 2708 changes were off by 67% of their measured mean size, and 92% of the 1736 of a power of ten or more had the right sign. The check of ωB97M-V, whose marks were 2 powers of ten, 50% and 85%, was missed."], "members": [{"member": "Cu", "note": "[Cu(H₂O)₄]⁺ + I⁻ ⇌ [CuI(H₂O)₃] + H₂O.", "ωB97M-V": 5.2, "PBE0-D3(BJ)": 6.0, "r²SCAN-D4": 5.9, "CCSD(T)": 6.1}, {"member": "Ag", "note": "[Ag(H₂O)₄]⁺ + I⁻ ⇌ [AgI(H₂O)] + 3 H₂O. Its record lists a doubt.", "ωB97M-V": 3.7, "PBE0-D3(BJ)": 6.4, "r²SCAN-D4": 5.2}, {"member": "Au", "note": "[Au(H₂O)₂]⁺ + I⁻ ⇌ [AuI(H₂O)] + H₂O.", "ωB97M-V": 11.3, "PBE0-D3(BJ)": 10.8, "r²SCAN-D4": 10.3, "CCSD(T)": 13.6}], "agreement": {"margin": 0.5, "all methods": {"on_each_member's_sign": {"agree": 3, "disagree": 0}, "on_each_pair's_order": {"agree": 2, "disagree": 0, "too_close_to_tell": 1}}, "PBE0-D3(BJ) against ωB97M-V": {"on_each_member's_sign": {"agree": 3, "disagree": 0}, "on_each_pair's_order": {"agree": 2, "disagree": 0, "too_close_to_tell": 1}, "mean_difference": 1.0, "mean_absolute_difference_as_percent_of_the_mean_size": 19.8, "mean_absolute_difference_in_changes_between_members_as_percent_of_their_mean_size": 42.1}, "r²SCAN-D4 against ωB97M-V": {"on_each_member's_sign": {"agree": 3, "disagree": 0}, "on_each_pair's_order": {"agree": 3, "disagree": 0}, "mean_difference": 0.4, "mean_absolute_difference_as_percent_of_the_mean_size": 15.8, "mean_absolute_difference_in_changes_between_members_as_percent_of_their_mean_size": 32.9}, "CCSD(T) against ωB97M-V": {"on_each_member's_sign": {"agree": 2, "disagree": 0}, "on_each_pair's_order": {"agree": 1, "disagree": 0}, "mean_difference": 1.6, "mean_absolute_difference_as_percent_of_the_mean_size": 19.4, "mean_absolute_difference_in_changes_between_members_as_percent_of_their_mean_size": 23.0}}}, {"quantity": "log₁₀ K of binding, with no outer waters", "methods_and_checks": ["Single points in def2-TZVPD and SMD water, with any CCSD(T) in a local approximation (DLPNO) and near its basis limit, on B3LYP-D4's structures and vibrations of the lowest forms that a learned potential proposed, at 25 °C. Each species' form was chosen by ωB97M-V, allowing for outer waters, and so needn't be its lowest without them, or in another method. Against 553 binding constants that were measured, or follow from measured constants, ωB97M-V's values with no outer waters were 9.3 powers of ten off on average (185% of their mean size), with a mean error of +9.3. The other methods' average misses were: PBE0-D3(BJ) 10.0, r²SCAN-D4 10.1, LC-ωPBE-D3(BJ) 10.4, CCSD(T) 9.1 (on 188). Between like-charged cases that differ only in the ion or the ligand, the 2741 changes were off by 121% of their measured mean size, and 93% of the 1754 of a power of ten or more had the right sign. Within one oxidation state, the 2708 changes were off by 120% of their measured mean size, and 93% of the 1736 of a power of ten or more had the right sign. The check of ωB97M-V, whose marks were 2 powers of ten, 50% and 85%, was missed."], "members": [{"member": "Cu", "note": "[Cu(H₂O)₄]⁺ + I⁻ ⇌ [CuI(H₂O)₃] + H₂O.", "ωB97M-V": 9.2, "PBE0-D3(BJ)": 10.1, "r²SCAN-D4": 10.7, "LC-ωPBE-D3(BJ)": 10.1, "CCSD(T)": 10.1}, {"member": "Ag", "note": "[Ag(H₂O)₅]⁺ + I⁻ ⇌ [AgI(H₂O)] + 4 H₂O. Its record lists a doubt.", "ωB97M-V": 13.4, "PBE0-D3(BJ)": 15.7, "r²SCAN-D4": 13.8, "LC-ωPBE-D3(BJ)": 15.4, "CCSD(T)": 17.2}, {"member": "Au", "note": "[Au(H₂O)₂]⁺ + I⁻ ⇌ [AuI(H₂O)] + H₂O.", "ωB97M-V": 19.1, "PBE0-D3(BJ)": 20.7, "r²SCAN-D4": 20.1, "LC-ωPBE-D3(BJ)": 19.2, "CCSD(T)": 21.5}], "agreement": {"margin": 0.5, "all methods": {"on_each_member's_sign": {"agree": 3, "disagree": 0}, "on_each_pair's_order": {"agree": 3, "disagree": 0}}, "PBE0-D3(BJ) against ωB97M-V": {"on_each_member's_sign": {"agree": 3, "disagree": 0}, "on_each_pair's_order": {"agree": 3, "disagree": 0}, "mean_difference": 1.6, "mean_absolute_difference_as_percent_of_the_mean_size": 11.5, "mean_absolute_difference_in_changes_between_members_as_percent_of_their_mean_size": 14.1}, "r²SCAN-D4 against ωB97M-V": {"on_each_member's_sign": {"agree": 3, "disagree": 0}, "on_each_pair's_order": {"agree": 3, "disagree": 0}, "mean_difference": 0.967, "mean_absolute_difference_as_percent_of_the_mean_size": 7.0, "mean_absolute_difference_in_changes_between_members_as_percent_of_their_mean_size": 11.1}, "LC-ωPBE-D3(BJ) against ωB97M-V": {"on_each_member's_sign": {"agree": 3, "disagree": 0}, "on_each_pair's_order": {"agree": 3, "disagree": 0}, "mean_difference": 1.0, "mean_absolute_difference_as_percent_of_the_mean_size": 7.2, "mean_absolute_difference_in_changes_between_members_as_percent_of_their_mean_size": 19.2}, "CCSD(T) against ωB97M-V": {"on_each_member's_sign": {"agree": 3, "disagree": 0}, "on_each_pair's_order": {"agree": 3, "disagree": 0}, "mean_difference": 2.37, "mean_absolute_difference_as_percent_of_the_mean_size": 17.0, "mean_absolute_difference_in_changes_between_members_as_percent_of_their_mean_size": 29.3}}}, {"quantity": "the product's shortest bond from the centre to that ligand, in Å", "methods_and_checks": ["B3LYP-D4 in C-PCM water, with no outer waters. Each species' form was chosen by ωB97M-V, allowing for outer waters, and so needn't be its lowest without them, or in another method."], "members": [{"member": "Cu", "note": "In [CuI(H₂O)₃].", "B3LYP-D4": 2.528}, {"member": "Ag", "note": "In [AgI(H₂O)].", "B3LYP-D4": 2.643}, {"member": "Au", "note": "In [AuI(H₂O)].", "B3LYP-D4": 2.568}]}]}